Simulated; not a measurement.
{"formula": "Cu6InAl6", "space_group": "Immm", "property": "electric field gradients and quadrupole couplings", "method": {"name": "r²SCAN", "program": "dft", "known_error": "In our tests on 74 crystals, 83 quadrupole couplings of various elements lay typically 10% from the measured ones, and within 25% four times in five, though small ones can be far off."}, "notes": ["The gradients are for atoms at rest. Vzz is the tensor's principal value of largest size. A coupling is the size of eQVzz/h, for the isotope's tabulated quadrupole moment Q (Stone, IAEA, INDC(NDS)-0833, 2021). A site's number counts its element's sites in the structure's order.", "Spin–orbit coupling is left out, which can move the gradients at and beside In. In our tests it moved some heavy elements' by next to nothing, and Bi's in Bi₂Se₃ by over half."], "caution": "Some of these results are doubtful; see the notes after them.", "values": {"sites": {"Cu1": {"Vzz_1e21_V_per_m2": -3.73, "asymmetry": 0.54, "Vzz_axis": "along c", "isotope": "63Cu", "quadrupole_coupling_size_MHz": 19.9, "highest_NQR_line_MHz": 10.4}, "Cu2": {"Vzz_1e21_V_per_m2": -3.68, "asymmetry": 0.79, "Vzz_axis": "at 28° to its shortest bond (to Cu)", "isotope": "63Cu", "quadrupole_coupling_size_MHz": 19.6, "highest_NQR_line_MHz": 10.7}, "In": {"Vzz_1e21_V_per_m2": -0.71, "asymmetry": 0.17, "isotope": "115In", "quadrupole_coupling_size_MHz": 13.3, "highest_NQR_line_MHz": 2.21}, "Al1": {"Vzz_1e21_V_per_m2": -0.79, "asymmetry": 0.34, "isotope": "27Al", "quadrupole_coupling_size_MHz": 2.8, "highest_NQR_line_MHz": 0.822}, "Al2": {"Vzz_1e21_V_per_m2": -2.43, "asymmetry": 0.82, "isotope": "27Al", "quadrupole_coupling_size_MHz": 8.62, "highest_NQR_line_MHz": 2.35}, "Al3": {"Vzz_1e21_V_per_m2": 1.3, "asymmetry": 0.84, "isotope": "27Al", "quadrupole_coupling_size_MHz": 4.61, "highest_NQR_line_MHz": 1.25}}}, "structure": {"cell": {"a": 5.002, "b": 8.478, "c": 8.74}, "sites": [["Cu", "4g", 0, 0.24, 0], ["Cu", "8k", 0.25, 0.25, 0.25], ["In", "2b", 0, 0.5, 0.5], ["Al", "4h", 0, 0.1536, 0.5], ["Al", "4i", 0, 0, 0.1941], ["Al", "4j", 0.5, 0, 0.3477]], "relaxed_in": "r²SCAN", "starting_structure": "a calculated one from the Alexandria database"}, "ground_state": {"method": "r²SCAN", "program": "dft", "energy_above_hull_meV_per_atom": 94, "magnetic_order": "none"}, "notes_on_the_results": {"notes": ["By Löwdin's projections, Cu1's d orbitals hold 9.72 electrons, and dxy + dx²−y² − (dxz + dyz)/2 − dz² is −0.01, with z along the axis of Vzz; Cu2's d orbitals hold 9.72 electrons, and dxy + dx²−y² − (dxz + dyz)/2 − dz² is −0.01, with z along the axis of Vzz. These counts move charge from anions to cations, so they compare only between sites with like neighbours, and to about 0.03 electron. A positive imbalance makes Vzz more positive, but uneven p orbitals, which aren't counted, often outweigh it.", "At In, Al1, Al2 and Al3, a coarser mesh of k-points may change the gradient by up to a quarter, or by 0.04 × 10²¹ V/m² where it is small.", "Where the asymmetry is near 1, Vzz's sign and axis say little."]}, "run_times": {"this_property": ["r²SCAN single point with electric field gradients, 2 runs (13 atoms): 9 s (500 k-points) and 10 s (1,215 k-points) on 16 vCPUs.", "r²SCAN single point (13 atoms, 500 k-points): 9 s on 16 vCPUs (AMD EPYC).", "Together these used 7.5 vCPU-minutes."]}}